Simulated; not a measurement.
{"formula": "Ti4Ta2In3N3", "space_group": "C2/c", "property": "plasma frequency and Fermi velocity", "method": {"name": "r²SCAN", "program": "The DFT code and BoltzTraP2 26.3.1", "known_error": "In our tests on 28 metals, its plasma frequencies missed the measured ones by 13% in the median and were mostly too high, most of all in the magnets Fe and FeSn, at 1.7 and 2.6 times the measured."}, "notes": ["BoltzTraP2 interpolated the bands from 468 irreducible k-points. The sums over the Fermi surface are at 300 K, without spin–orbit coupling. The plasma frequency is Drude's, unscreened. All electrons are taken to have one mean free path λ, which isn't calculated. Correlations that make electrons heavier are left out."], "structure": {"cell": {"a": 9.225, "b": 5.335, "c": 14.537, "beta": 102.19}, "sites": [["Ti", "8f", 0.1102, 0.0825, 0.0814], ["Ti", "8f", 0.2226, 0.0837, 0.4186], ["Ta", "8f", 0.0563, 0.4164, 0.9182], ["In", "4e", 0, 0.9179, 0.25], ["In", "8f", 0.1675, 0.4156, 0.2502], ["N", "4c", 0.25, 0.25, 0], ["N", "8f", 0.0855, 0.2439, 0.4999]], "relaxed_in": "r²SCAN", "starting_structure": "a calculated one from the Open Quantum Materials Database"}, "values": {"plasma_frequency_eV": 3.22, "rms_fermi_velocity_1e5_m_per_s": 3.52, "resistivity_times_mean_free_path_1e-16_ohm_m2": 18.5, "lowest_plasma_frequency_eV": 2.29, "highest_plasma_frequency_eV": 3.6, "resistivity_times_mean_free_path_along_best_axis_1e-16_ohm_m2": 15.2, "resistivity_times_mean_free_path_along_worst_axis_1e-16_ohm_m2": 32.7}, "ground_state": {"method": "r²SCAN", "program": "dft", "energy_above_hull_meV_per_atom": 64, "magnetic_order": "none"}, "notes_on_the_results": {"notes": ["The plasma frequency is 3.60 eV along a, 3.58 along b and 2.29 normal to the ab plane, with a root mean square of 3.22. On their own k-mesh, these sums have 0.47 states per eV and atom at the Fermi level.", "The resistivity times λ is 15.2 × 10⁻¹⁶ Ω m² along a, 15.3 along b and 32.7 normal to the ab plane, with a harmonic mean of 18.5."]}, "run_times": {"this_property": ["r²SCAN single point with band energies, 5 runs (24 atoms, 144 k-points): from 27 s (bands at 64 k-points) to 2.0 min (bands at 468 k-points) on 16 vCPUs (Intel Xeon), summing to 6.6 min.", "BoltzTraP2, band interpolation and Boltzmann transport, 3 runs (24 atoms, 11 bands): from 2 s (64 irreducible k-points) to 4 s (468 irreducible k-points) on 4 vCPUs (AMD EPYC), summing to 9 s.", "Together these used 1.8 vCPU-hours."]}}